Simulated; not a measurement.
{"material": "amorphous Si₀.₉Mg₀.₁O₁.₉ on monolayer WS₂", "family": "amorphous insulators on monolayer channels", "design": {"channel": "WS2", "host": "Si", "guest": "Mg", "share": 0.1, "nitrogen": 0}, "what": "one periodic stack of amorphous Si₀.₉Mg₀.₁O₁.₉ and monolayer WS₂, with two interfaces", "formula": "Mg4W12H8O88S24Si40", "method": "A stack is periodic, with one perfect trigonal prismatic sheet of 12 formula units between the two faces of a film of the insulator. The film was melted and quenched alone by the learned potential PET-MAD, with every mass set to 25 u, and four hydrogens on each face, which extra anions balance (two H₂O in an oxide). Restraints kept it within 21 Å, the anions apart, and each hydrogen on an anion near its face. That potential, with D3's dispersion, laid the sheet on the film and set the stack's height. Then r²SCAN+rVV10 relaxed its atoms for up to about eight steps at Γ, and r²SCAN at one other k-point lined up the sheet and the film's middle by the potentials at their atoms. The insulator's edges are medians over 6 cells of the glass alone, which PET-MAD quenched and r²SCAN relaxed. They are from PBE0 with 1/ε∞ of exact exchange, in one snapshot of PET-MAD's zero-point and 300 K vibrations. The sheet is cut from the 2H crystal, as r²SCAN+rVV10 relaxes that. Its edges are the free sheet's in HSE06, each moved as spin–orbit coupling moves r²SCAN's. The code is our DFT code, but for the crystal, the spin–orbit shifts and the glass's ε∞, which are VASP's.", "check_against_measurements": {"summary": "This method failed its check, against 20 barriers for holes by photoemission on MoS₂ and WS₂ of one or more layers. A change of insulator was 1.31 eV off (root mean square), where 0.5 was allowed and predicting no change gives 1.28. The values were 1.0 eV off, and the worst, one each of TiO₂ and ZnO, 2.5 eV. Three changes of channel on silica were 0.95 eV off, against 0.57. Six conduction edges by internal photoemission were from 0.4 eV too low to 1.4 eV too high. These figures are from before hydrogen was tethered to the anions in the melt. The channel's gap, which the barrier for electrons subtracts, is unchecked, as are the density, the permittivity and the bonds.", "properties": {}}, "caveats": ["The barriers rest on the dipoles of the film's faces, which the potential and the assumed amount of hydrogen set, and the standard errors leave that out. The potential feels no long-range field, and nothing keeps a film unpolarised. So a stack's barriers are for the film's middle, between faces whose own can differ by 2 eV. An insulator that is grown on a sheet may meet it quite differently, and its screening of the sheet's gap isn't included.", "A stack has a gap if r²SCAN gives it over 0.3 eV at its one k-point. The others are averaged in, and the mean is unsound if they are the majority.", "By our own rule, a cell is partly crystallised if its cations' strongest Bragg peak is over half a perfect crystal's. Glassy ones have 0.15 to 0.4 of it, and some lie between.", "The hybrid's gaps of these glasses can miss those of real films by about 2 eV either way. Silica's is 9.9 eV against a measured 8.9 (Afanas'ev and Stesmans, 2000).", "The quick quench leaves defects in some films, such as molecules of water, or silicon with under four anions."], "against_photoemission": "This very pair wasn't compared. In the check's SiO₂ on monolayer WS₂, the barrier for holes is 0.97 eV above one group's measured value. In the check's SiO₂ on multilayer WS₂, the insulator's conduction edge over the channel's valence edge is 0.59 eV above one group's measured value, and the barrier for holes is 0.85 eV above one group's measured value. This design may miss by another amount.", "this_stack": {"electron_barrier_ev": 2.432, "hole_barrier_ev": 4.339, "r2scan_gap_at_one_k_point_ev": 2.486}, "mean_of_all_stacks": {"electron_barrier_ev": 2.472, "hole_barrier_ev": 4.305, "percent_with_a_gap": 100.0}, "partly_crystallised": false, "strongest_bragg_peak_of_the_cations": 0.219, "closest_pair_across_without_hydrogen": {"atoms": "S–O", "angstrom": 2.98}, "hydrogens_on_no_anion": 0, "oxygens_with_two_or_more_hydrogens": 1, "silicons_with_under_four_anions": 0, "quench_ps": 14.1, "structure_from_learned_potential": {"lattice_angstrom": [[10.97, 0.0, 0.0], [-5.485, 9.5, 0.0], [0.0, 0.0, 26.599]], "sites_fractional": [["W", 0.1554, 0.685, 0.0686], ["S", 0.8233, 0.3515, 0.0101], ["S", 0.821, 0.351, 0.1277], ["W", 0.3223, 0.019, 0.0684], ["S", 0.9885, 0.6848, 0.0102], ["S", 0.989, 0.6843, 0.1275], ["W", 0.1559, 0.1852, 0.0694], ["S", 0.8228, 0.8524, 0.0108], ["S", 0.8225, 0.8513, 0.1281], ["W", 0.3229, 0.5181, 0.0691], ["S", 0.9886, 0.1855, 0.0117], ["S", 0.9893, 0.1858, 0.1285], ["W", 0.4892, 0.8523, 0.0692], ["S", 0.1555, 0.5174, 0.0105], ["S", 0.1574, 0.5199, 0.1272], ["W", 0.4888, 0.351, 0.0691], ["S", 0.1547, 0.0188, 0.0103], ["S", 0.1561, 0.0185, 0.1278], ["W", 0.6561, 0.6853, 0.0691], ["S", 0.3225, 0.3513, 0.0107], ["S", 0.3229, 0.3521, 0.128], ["W", 0.8224, 0.0184, 0.0697], ["S", 0.489, 0.6852, 0.0109], ["S", 0.4894, 0.6855, 0.1278], ["W", 0.6554, 0.1845, 0.0687], ["S", 0.3227, 0.8514, 0.0098], ["S", 0.321, 0.8525, 0.1266], ["W", 0.8224, 0.5174, 0.0689], ["S", 0.4892, 0.1856, 0.0098], ["S", 0.4889, 0.1848, 0.1274], ["W", 0.9893, 0.8518, 0.0692], ["S", 0.6558, 0.5184, 0.0105], ["S", 0.6559, 0.5181, 0.1274], ["W", 0.9886, 0.3518, 0.0696], ["S", 0.6568, 0.0176, 0.0103], ["S", 0.6553, 0.0187, 0.1279], ["O", 0.1761, 0.2591, 0.4393], ["Mg", 0.3468, 0.8469, 0.7978], ["Si", 0.9733, 0.4716, 0.2859], ["O", 0.9701, 0.7104, 0.5825], ["Si", 0.5695, 0.003, 0.4488], ["Si", 0.3722, 0.5793, 0.3511], ["Si", 0.8424, 0.1311, 0.5113], ["Si", 0.6932, 0.6881, 0.8575], ["Si", 0.1122, 0.9442, 0.2878], ["Si", 0.6124, 0.1901, 0.801], ["O", 0.0949, 0.1304, 0.5712], ["O", 0.3537, 0.3307, 0.5602], ["O", 0.5393, 0.2615, 0.3262], ["O", 0.3882, 0.6222, 0.29], ["O", 0.8895, 0.5226, 0.7512], ["O", 0.1898, 0.8786, 0.2515], ["O", 0.7428, 0.3857, 0.6733], ["O", 0.5385, 0.2991, 0.5055], ["Si", 0.7335, 0.4394, 0.7281], ["O", 0.6165, 0.153, 0.621], ["O", 0.1292, 0.3662, 0.7038], ["O", 0.6394, 0.7389, 0.8096], ["O", 0.4088, 0.7441, 0.8404], ["O", 0.8635, 0.0844, 0.2945], ["Mg", 0.2322, 0.5115, 0.7462], ["O", 0.7908, 0.8675, 0.3584], ["O", 0.3259, 0.2429, 0.8021], ["O", 0.9263, 0.6981, 0.4151], ["O", 0.8663, 0.4984, 0.4823], ["O", 0.6805, 0.0576, 0.4941], ["O", 0.6834, 0.5692, 0.2521], ["O", 0.9517, 0.9159, 0.2739], ["O", 0.3971, 0.5316, 0.7812], ["O", 0.6198, 0.6981, 0.9086], ["Si", 0.3558, 0.9184, 0.2556], ["Mg", 0.2144, 0.7352, 0.3524], ["Si", 0.6537, 0.8108, 0.3965], ["O", 0.2772, 0.622, 0.3815], ["O", 0.6838, 0.2907, 0.8547], ["O", 0.9229, 0.3004, 0.5045], ["O", 0.2452, 0.105, 0.2981], ["O", 0.6328, 0.0332, 0.7096], ["Si", 0.9519, 0.8019, 0.6263], ["O", 0.5272, 0.8644, 0.6462], ["Si", 0.0513, 0.8502, 0.3986], ["Si", 0.8131, 0.5366, 0.4308], ["O", 0.949, 0.1602, 0.3857], ["O", 0.8881, 0.2253, 0.8841], ["O", 0.5885, 0.5568, 0.5289], ["O", 0.1096, 0.1262, 0.7368], ["Si", 0.5415, 0.0207, 0.6583], ["O", 0.4455, 0.0873, 0.2511], ["O", 0.6491, 0.8441, 0.275], ["Si", 0.5894, 0.8657, 0.703], ["O", 0.4309, 0.3258, 0.2476], ["Si", 0.1136, 0.2204, 0.689], ["O", 0.4243, 0.8354, 0.2242], ["O", 0.1051, 0.9008, 0.6529], ["Si", 0.2584, 0.9464, 0.629], ["O", 0.4146, 0.8829, 0.4693], ["Si", 0.7056, 0.3201, 0.3385], ["O", 0.0697, 0.6216, 0.3077], ["O", 0.4107, 0.2694, 0.4172], ["O", 0.2394, 0.8091, 0.5977], ["Si", 0.4571, 0.1951, 0.4588], ["O", 0.8878, 0.7955, 0.7613], ["O", 0.9684, 0.1234, 0.6569], ["O", 0.2453, 0.2413, 0.6526], ["Si", 0.5819, 0.5905, 0.4695], ["O", 0.4699, 0.7797, 0.7464], ["O", 0.5376, 0.676, 0.3672], ["O", 0.9261, 0.0739, 0.4781], ["O", 0.3319, 0.4158, 0.3605], ["O", 0.3976, 0.864, 0.3093], ["Si", 0.476, 0.6946, 0.7986], ["O", 0.6591, 0.7566, 0.4536], ["Si", 0.9158, 0.4324, 0.5272], ["O", 0.472, 0.0464, 0.802], ["Si", 0.6918, 0.324, 0.6171], ["O", 0.5513, 0.1364, 0.4318], ["Si", 0.4159, 0.2003, 0.2825], ["O", 0.3025, 0.0817, 0.5933], ["Si", 0.8894, 0.2005, 0.3368], ["O", 0.5881, 0.3809, 0.6], ["O", 0.6669, 0.5476, 0.7321], ["O", 0.0713, 0.203, 0.826], ["O", 0.0462, 0.9859, 0.4174], ["O", 0.776, 0.4227, 0.3869], ["O", 0.998, 0.3542, 0.3159], ["O", 0.9849, 0.0575, 0.913], ["O", 0.3822, 0.989, 0.6701], ["O", 0.1729, 0.64, 0.7692], ["O", 0.0797, 0.8562, 0.3393], ["O", 0.151, 0.3329, 0.9144], ["O", 0.9684, 0.4534, 0.8319], ["O", 0.814, 0.378, 0.5759], ["Mg", 0.4877, 0.413, 0.7852], ["Si", 0.8124, 0.9199, 0.2992], ["O", 0.7673, 0.1992, 0.7921], ["Si", 0.0182, 0.5821, 0.7919], ["O", 0.6182, 0.937, 0.404], ["Si", 0.3317, 0.3609, 0.4171], ["Si", 0.5186, 0.3944, 0.5483], ["Si", 0.2509, 0.1983, 0.595], ["O", 0.1038, 0.9839, 0.8162], ["O", 0.7388, 0.1926, 0.3469], ["O", 0.0345, 0.7208, 0.8203], ["Si", 0.8366, 0.2964, 0.8426], ["O", 0.3177, 0.0578, 0.4809], ["Si", 0.7727, 0.717, 0.7181], ["Si", 0.2748, 0.8966, 0.4699], ["Si", 0.9746, 0.8274, 0.8132], ["Si", 0.0246, 0.2022, 0.8837], ["O", 0.666, 0.53, 0.4391], ["O", 0.6108, 0.3119, 0.7623], ["Si", 0.1629, 0.1459, 0.7947], ["Si", 0.479, 0.7867, 0.2752], ["O", 0.0684, 0.5537, 0.5486], ["O", 0.1999, 0.8531, 0.4142], ["O", 0.9902, 0.4577, 0.2254], ["O", 0.4172, 0.4971, 0.4538], ["Si", 0.0258, 0.1211, 0.4292], ["O", 0.6416, 0.5215, 0.8427], ["Si", 0.9458, 0.0596, 0.601], ["O", 0.1509, 0.7952, 0.5067], ["O", 0.8005, 0.4138, 0.2908], ["O", 0.8855, 0.8916, 0.6038], ["O", 0.8626, 0.789, 0.8601], ["O", 0.8462, 0.6991, 0.6686], ["O", 0.8382, 0.0886, 0.5696], ["O", 0.6946, 0.8041, 0.7046], ["Si", 0.1097, 0.7144, 0.5597], ["H", 0.7402, 0.5289, 0.2637], ["H", 0.5177, 0.4181, 0.2499], ["H", 0.7088, 0.5917, 0.2172], ["H", 0.085, 0.5111, 0.2131], ["H", 0.5486, 0.7248, 0.9036], ["H", 0.6683, 0.4577, 0.8587], ["H", 0.9337, 0.9679, 0.8961], ["H", 0.2415, 0.3739, 0.8984]]}, "structure_after_r2scan": {"lattice_angstrom": [[10.97, 0.0, 0.0], [-5.485, 9.5, 0.0], [0.0, 0.0, 26.599]], "sites_fractional": [["W", 0.1715, 0.7487, 0.0693], ["S", 0.8384, 0.4143, 0.0098], ["S", 0.8372, 0.4143, 0.1279], ["W", 0.3386, 0.0821, 0.0693], ["S", 0.0053, 0.7484, 0.0101], ["S", 0.0042, 0.7477, 0.1281], ["W", 0.1711, 0.2479, 0.0692], ["S", 0.8389, 0.9155, 0.0098], ["S", 0.8378, 0.9141, 0.1281], ["W", 0.3386, 0.5815, 0.0688], ["S", 0.0041, 0.2478, 0.0105], ["S", 0.0047, 0.2479, 0.1283], ["W", 0.5051, 0.9148, 0.0693], ["S", 0.1712, 0.5819, 0.0102], ["S", 0.1726, 0.5819, 0.1278], ["W", 0.505, 0.4142, 0.069], ["S", 0.1725, 0.0815, 0.0106], ["S", 0.1714, 0.0816, 0.1285], ["W", 0.6721, 0.7484, 0.0684], ["S", 0.3383, 0.4143, 0.01], ["S", 0.3384, 0.4149, 0.128], ["W", 0.8381, 0.0813, 0.0693], ["S", 0.5046, 0.7488, 0.01], ["S", 0.5062, 0.7473, 0.1275], ["W", 0.6714, 0.248, 0.0689], ["S", 0.3385, 0.9152, 0.0103], ["S", 0.3383, 0.9157, 0.128], ["W", 0.8384, 0.581, 0.0688], ["S", 0.5048, 0.2478, 0.0099], ["S", 0.5056, 0.2486, 0.1282], ["W", 0.0049, 0.9148, 0.0692], ["S", 0.6718, 0.5806, 0.0099], ["S", 0.6718, 0.5818, 0.1276], ["W", 0.0045, 0.4145, 0.0693], ["S", 0.6715, 0.081, 0.0102], ["S", 0.6715, 0.0816, 0.1284], ["O", 0.1713, 0.2415, 0.4389], ["Mg", 0.3387, 0.8149, 0.7951], ["Si", 0.9706, 0.4524, 0.2855], ["O", 0.9659, 0.695, 0.5822], ["Si", 0.5641, 0.9854, 0.4488], ["Si", 0.3668, 0.5641, 0.3506], ["Si", 0.838, 0.1129, 0.5116], ["Si", 0.6851, 0.6739, 0.8574], ["Si", 0.1066, 0.928, 0.2872], ["Si", 0.6022, 0.1634, 0.7986], ["O", 0.0904, 0.1134, 0.5714], ["O", 0.349, 0.3138, 0.5592], ["O", 0.5349, 0.2438, 0.3256], ["O", 0.3828, 0.6087, 0.2897], ["O", 0.8845, 0.5056, 0.7512], ["O", 0.1835, 0.863, 0.2506], ["O", 0.7378, 0.3677, 0.673], ["O", 0.5339, 0.282, 0.5048], ["Si", 0.7287, 0.4204, 0.7281], ["O", 0.614, 0.1351, 0.6204], ["O", 0.1259, 0.3411, 0.7137], ["O", 0.6329, 0.7148, 0.8065], ["O", 0.4068, 0.7232, 0.8394], ["O", 0.86, 0.0681, 0.2955], ["Mg", 0.1827, 0.4248, 0.7774], ["O", 0.7847, 0.8502, 0.3583], ["O", 0.3272, 0.2158, 0.7991], ["O", 0.9222, 0.6806, 0.4141], ["O", 0.8621, 0.4808, 0.4813], ["O", 0.6764, 0.0392, 0.4938], ["O", 0.6811, 0.5624, 0.258], ["O", 0.9458, 0.8991, 0.2742], ["O", 0.3877, 0.5028, 0.7858], ["O", 0.6117, 0.6919, 0.9068], ["Si", 0.35, 0.905, 0.2541], ["Mg", 0.209, 0.72, 0.3508], ["Si", 0.6472, 0.7929, 0.3962], ["O", 0.2739, 0.6092, 0.3811], ["O", 0.6665, 0.2508, 0.8548], ["O", 0.9181, 0.2822, 0.5047], ["O", 0.2401, 0.0883, 0.2984], ["O", 0.6286, 0.011, 0.7083], ["Si", 0.9488, 0.7853, 0.6268], ["O", 0.523, 0.8447, 0.6442], ["Si", 0.0467, 0.8331, 0.3979], ["Si", 0.8085, 0.5193, 0.4299], ["O", 0.9405, 0.1411, 0.3873], ["O", 0.8902, 0.2032, 0.878], ["O", 0.5852, 0.5396, 0.5288], ["O", 0.1091, 0.0964, 0.7339], ["Si", 0.5387, 0.001, 0.6571], ["O", 0.4389, 0.0738, 0.2492], ["O", 0.6425, 0.8302, 0.2751], ["Si", 0.5819, 0.8423, 0.7014], ["O", 0.4245, 0.3138, 0.2495], ["Si", 0.1116, 0.2035, 0.6904], ["O", 0.4168, 0.8201, 0.2234], ["O", 0.1026, 0.8835, 0.6531], ["Si", 0.2554, 0.93, 0.6285], ["O", 0.4092, 0.8664, 0.4698], ["Si", 0.7013, 0.3025, 0.3375], ["O", 0.0661, 0.6048, 0.3058], ["O", 0.4061, 0.2527, 0.4163], ["O", 0.2357, 0.7936, 0.5965], ["Si", 0.4518, 0.1781, 0.4582], ["O", 0.8823, 0.7803, 0.7608], ["O", 0.967, 0.1119, 0.657], ["O", 0.2419, 0.2318, 0.6518], ["Si", 0.5776, 0.5736, 0.4694], ["O", 0.4656, 0.757, 0.7452], ["O", 0.5322, 0.6575, 0.3671], ["O", 0.923, 0.0556, 0.4791], ["O", 0.3255, 0.4001, 0.3603], ["O", 0.3923, 0.8517, 0.3084], ["Si", 0.4675, 0.6688, 0.7967], ["O", 0.6529, 0.7396, 0.4536], ["Si", 0.9111, 0.4154, 0.5265], ["O", 0.463, 0.0183, 0.7968], ["Si", 0.6871, 0.3061, 0.6168], ["O", 0.5464, 0.1191, 0.4318], ["Si", 0.4106, 0.1852, 0.2821], ["O", 0.2992, 0.0673, 0.5938], ["Si", 0.8842, 0.1833, 0.3379], ["O", 0.5817, 0.361, 0.5997], ["O", 0.6628, 0.529, 0.7324], ["O", 0.0905, 0.2191, 0.8169], ["O", 0.0409, 0.9683, 0.4169], ["O", 0.7702, 0.4052, 0.3861], ["O", 0.9941, 0.3385, 0.3187], ["O", 0.0504, 0.0986, 0.9085], ["O", 0.3798, 0.9704, 0.6691], ["O", 0.1628, 0.6005, 0.7762], ["O", 0.0764, 0.8394, 0.3387], ["O", 0.159, 0.3775, 0.8973], ["O", 0.9485, 0.4329, 0.8342], ["O", 0.8084, 0.3618, 0.5751], ["Mg", 0.486, 0.3929, 0.7872], ["Si", 0.806, 0.9028, 0.2992], ["O", 0.7611, 0.1815, 0.7887], ["Si", 0.0088, 0.5623, 0.7937], ["O", 0.6113, 0.9188, 0.4037], ["Si", 0.3267, 0.3442, 0.4166], ["Si", 0.5141, 0.3768, 0.5478], ["Si", 0.2469, 0.1836, 0.5949], ["O", 0.0882, 0.9722, 0.8185], ["O", 0.7329, 0.1743, 0.3471], ["O", 0.0298, 0.7078, 0.8185], ["Si", 0.8231, 0.2704, 0.8412], ["O", 0.3121, 0.0414, 0.4804], ["Si", 0.7677, 0.698, 0.7178], ["Si", 0.2693, 0.88, 0.4695], ["Si", 0.9658, 0.8119, 0.8134], ["Si", 0.0475, 0.222, 0.8765], ["O", 0.6625, 0.5144, 0.4387], ["O", 0.6059, 0.2927, 0.7623], ["Si", 0.164, 0.128, 0.7914], ["Si", 0.4723, 0.773, 0.2744], ["O", 0.0634, 0.5372, 0.548], ["O", 0.1955, 0.8366, 0.4138], ["O", 0.9911, 0.4312, 0.226], ["O", 0.4128, 0.4787, 0.4539], ["Si", 0.0207, 0.1031, 0.4296], ["O", 0.6362, 0.5053, 0.8458], ["Si", 0.9422, 0.0441, 0.6018], ["O", 0.1446, 0.7794, 0.5062], ["O", 0.7977, 0.3953, 0.29], ["O", 0.8823, 0.8762, 0.6053], ["O", 0.8546, 0.7727, 0.8602], ["O", 0.844, 0.6805, 0.6689], ["O", 0.8335, 0.0714, 0.57], ["O", 0.6893, 0.7833, 0.7027], ["Si", 0.1046, 0.698, 0.5591], ["H", 0.7383, 0.5202, 0.2666], ["H", 0.51, 0.4061, 0.2527], ["H", 0.7057, 0.5922, 0.2235], ["H", 0.0842, 0.4919, 0.2129], ["H", 0.5354, 0.711, 0.9004], ["H", 0.659, 0.4468, 0.8668], ["H", 0.9933, 0.0014, 0.8985], ["H", 0.2403, 0.3907, 0.9157]]}, "definitions": "The barrier for holes is the channel's valence edge less the insulator's, and that for electrons is the insulator's conduction edge less the channel's. By our own rule, the glass's valence edge passes over one filled level for every 20 anions, which in oxides usually puts it 0.2 to 0.7 eV under the highest, and with nitrogen can put it further. Its conduction edge passes over up to as many empty levels that are spread over fewer than ten atoms.", "run_times": ["r²SCAN and HSE06 on the channel in our DFT code, 2 runs (3 to 12 atoms): 22 to 28 s each on 16 vCPUs (AMD EPYC, Intel Xeon).", "melt, quench and vibrations of the glass with PET-MAD, 6 runs (116 atoms): 1,085 to 1,237 s each on 4 vCPUs (Intel Xeon).", "r²SCAN relaxation of the glass in our DFT code, 6 runs (116 atoms): 180 to 485 s each on 16 vCPUs (AMD EPYC, Intel Xeon).", "levels of the glass in our DFT code, once with HSE06 and twice with dielectric-dependent PBE0, 6 runs (116 atoms): 208 to 313 s each on 16 vCPUs (AMD EPYC).", "melt and quench of the film with PET-MAD, 16 runs (140 atoms): 2,086 to 3,187 s each on 4 vCPUs (AMD EPYC).", "relaxation of the sheet on the film with PET-MAD and D3, 16 runs (176 atoms): 417 to 777 s each on 4 vCPUs (AMD EPYC).", "r²SCAN+rVV10 relaxation of the stack in our DFT code, 16 runs (176 atoms): 68 to 147 s each on 16 vCPUs (AMD EPYC, Intel Xeon)."]}